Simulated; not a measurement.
{"formula": "K2TlVSe4", "space_group": "I-42m", "property": "Bader charges", "method": {"name": "r²SCAN+rVV10, with Bader's analysis of the density", "program": "our DFT code", "known_error": "In our tests on over 100 crystals, our DFT code's and VASP's mean charges of an element differed by 0.01 e in the median, and by about 0.3 e at most, in perchlorates, where our DFT code's match a calculation with all the electrons."}, "notes": ["A Bader charge is not an oxidation state: in a salt it's usually smaller, and in an alloy it also counts how the atoms share the space.", "Our own script averages the atoms' charges, and gives any maximum of the density on a bond between two like atoms of a non-metal or metalloid to those atoms.", "The values leave out spin–orbit coupling.", "The remaining notes are on the crystal's structure and ground state.", "The gap in r²SCAN+rVV10 is typically 20 to 30% too narrow, by our tests."], "structure": {"cell": {"a": 7.832, "c": 7.693}, "sites": [["K", "4c", 0, 0.5, 0], ["Tl", "2a", 0, 0, 0], ["V", "2b", 0, 0, 0.5], ["Se", "8i", 0.1646, 0.1646, 0.3201]], "relaxed_in": "r²SCAN+rVV10", "starting_structure": "a calculated one from the Open Quantum Materials Database"}, "values": {"mean_charges_e": {"K": 0.81, "Tl": 0.52, "V": 1.44, "Se": -0.9}, "mean_basin_volumes_Å3": {"K": 21.6, "Tl": 31.1, "V": 10.9, "Se": 37.7}}, "ground_state": {"method": "r²SCAN+rVV10", "program": "our DFT code", "energy_above_hull_meV_per_atom": 19, "magnetic_order": "none"}, "run_times": {"this_property": ["Our DFT code, r²SCAN+rVV10 single point with Bader charges (8 atoms, 192 k-points): 49 s on 4 vCPUs (Intel Xeon)."]}}